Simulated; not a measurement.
{"formula": "Sc2Zn", "space_group": "Pnma", "property": "Bader charges", "method": {"name": "r²SCAN, with Bader's analysis of the density", "program": "our DFT code", "known_error": "In our tests on over 100 crystals, our DFT code's and VASP's mean charges of an element differed by 0.01 e in the median, and by about 0.3 e at most, in perchlorates, where our DFT code's match a calculation with all the electrons."}, "notes": ["A Bader charge is not an oxidation state: in a salt it's usually smaller, and in an alloy it also counts how the atoms share the space.", "Our own script averages the atoms' charges, and gives any maximum of the density on a bond between two like atoms of a non-metal or metalloid to those atoms.", "Electrons between the atoms, as in an electride, count as an atom's unless the density has a maximum there."], "values": {"mean_charges_e": {"Sc": 1.27, "Zn": -2.54}, "mean_basin_volumes_Å3": {"Sc": 14.0, "Zn": 33.3}}, "structure": {"cell": {"a": 6.232, "b": 4.696, "c": 8.38}, "sites": [["Sc", "4c", 0.0178, 0.25, 0.2004], ["Sc", "4c", 0.1778, 0.25, 0.5746], ["Zn", "4c", 0.2297, 0.25, 0.9012]], "relaxed_in": "r²SCAN", "starting_structure": "a calculated one from the Open Quantum Materials Database"}, "ground_state": {"method": "r²SCAN", "program": "our DFT code", "energy_above_hull_meV_per_atom": 0, "magnetic_order": "none"}, "run_times": {"this_property": ["Our DFT code, r²SCAN single point with Bader charges (12 atoms, 360 k-points): 13 s on 16 vCPUs (AMD EPYC)."]}}